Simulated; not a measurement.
{"formula": "Ti2SbN", "space_group": "P6_3/mmc", "property": "orbital make-up of the electronic states", "method": {"name": "r²SCAN, with Löwdin's projections of the states", "program": "our DFT code", "known_error": "In our tests on 61 crystals, our DFT code and VASP agreed within 0.05 eV on a centre and 1 point on a share nine times in ten, but another choice of orbitals often changes a share by 10 to 60% of itself, and typically moves a centre by 0.1 eV, or by 0.3 for an early metal's d and 0.7 for a metal's p."}, "notes": ["Our DFT code projects the states on free atoms' orbitals, made orthogonal by Löwdin's method, and our own script averages over energy, so counts and shares are approximate.", "A shell's centre is the mean energy of the middle 80% of its filled states, over all its element's atoms, and its marks are the means around their 10% and 90% points. Its count includes its share of the bonds, so a formally empty shell has one too.", "What a shell has below the lowest energy that is counted, as in the 2s bands of N, O and F, is left out, so its count can be short.", "Energies are from the Fermi level, and states are counted down to −12 eV, or −17 for Sb 5s. A shell may have gaps between its marks, so its centre is a mean and needn't be a level. Weight in a distant band can pull a mark far out, and the centre too.", "Densities of states are of both spins, and are converged to about 5%, except beside narrow peaks and in dips. Those at the Fermi level are averaged over about 0.1 eV, so beside a steep edge they take in its tail.", "The rest of the states lies in shells that aren't named, such as most elements' outer s, or in no orbital, as between the atoms. Most metals' empty p shells aren't projected on, so their neighbours' counts and shares take in part of that weight.", "These states are calculated without spin–orbit coupling, which would split Sb 5p."], "values": {"filled_shells": {"Ti 3d": {"electrons_per_atom": 2.8, "centre_eV": -2.51, "lower_mark_eV": -5.9, "upper_mark_eV": -0.3}, "Sb 5s": {"electrons_per_atom": 1.6, "centre_eV": -10.14, "lower_mark_eV": -12.4, "upper_mark_eV": -5.6}, "Sb 5p": {"electrons_per_atom": 3.6, "centre_eV": -3.79, "lower_mark_eV": -7.1, "upper_mark_eV": -1.0}, "N 2p": {"electrons_per_atom": 4.2, "centre_eV": -5.36, "lower_mark_eV": -6.4, "upper_mark_eV": -4.1}}, "states_at_the_fermi_level_per_eV_per_atom": 0.46, "mean_states_per_eV_per_atom_in_ranges_from_the_fermi_level": {"−1.5 to 0 eV": 0.51, "−0.3 to 0 eV": 0.67, "0 to 0.3 eV": 0.35, "0 to 1.5 eV": 0.67}, "shares_at_the_fermi_level_percent": {"Ti 3d": 75, "Sb 5p": 17, "N 2p": 4, "Sb 5s": 1, "the rest": 3}, "states_at_the_fermi_level_per_eV_per_atom_of_its_element": {"Ti 3d": 0.7, "Sb 5s": 0.015, "Sb 5p": 0.31, "N 2p": 0.071}}, "structure": {"cell": {"a": 3.255, "c": 12.647}, "sites": [["Ti", "4f", "1/3", "2/3", 0.5791], ["Sb", "2c", "1/3", "2/3", 0.25], ["N", "2a", 0, 0, 0]], "relaxed_in": "r²SCAN", "starting_structure": "a calculated one from the Open Quantum Materials Database"}, "ground_state": {"method": "r²SCAN", "program": "our DFT code", "energy_above_hull_meV_per_atom": 103, "magnetic_order": "none"}, "notes_on_the_results": {"notes": ["Within 1.5 eV of the Fermi level the density of states, per eV and atom and averaged over about 0.1 eV, is highest (1.01) at +0.95 eV. Within 1.5 eV of the Fermi level it is lowest (0.29) at −1.35 eV."]}, "run_times": {"this_property": ["Our DFT code, r²SCAN single point with density of states (8 atoms, 507 k-points, 3,174-point k-mesh for the density of states): 47 s on 4 vCPUs (Intel Xeon)."]}}